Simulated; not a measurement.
{"formula": "Sc4MnZn3", "space_group": "P4/mmm", "property": "optical response and colour of a metal", "method": {"name": "r²SCAN", "program": "dft", "known_error": "In our tests on 21 metals, its reflectance near 633 nm missed the measured one by 4 percentage points in the median, but by 19 to 28 in copper, TiN and AuAl₂, and in an earlier test by 38 in VN."}, "notes": ["The spectrum is that of independent particles, without local fields or spin–orbit coupling. The free electrons' damping isn't calculated, but taken as 0.1 eV. The transitions between bands are smeared by 0.1 eV, and their lifetimes, which would smooth peaks and dips, are left out.", "A reflectance is a flat surface's at normal incidence, and the colour is that of its mirror reflection in daylight. They and ε are means over polarisations. The film is free-standing and has that mean ε, and the sunlight is AM1.5G. The sphere is far smaller than the wavelength, and a value for a range is a mean over photon energy.", "These are the figures of the magnetic order that is given, and can change much with that order. The plasma energy and colour can be far off if the moments are false.", "The lowest plasmon is taken as the first energy at which ε₁ rises through zero with an ε₂ under 2, or under 5 if that zero is sharp. The strongest peak of energy loss can lie far higher. Over 8 eV ε₁ often grazes zero, so the plasmon can be many eV wide, and another zero could have counted. Its energy hasn't been tested against measurement.", "The remaining notes are on the crystal's structure and ground state.", "r²SCAN can give a metal moments that are too large, or that the real one lacks, and can choose the wrong order."], "caution": "The crystal's structure or ground state is in some doubt; see the notes after the results.", "values": {"unscreened_plasma_energy_of_free_electrons_eV": 3.95, "least_unscreened_plasma_energy_over_polarisations_eV": 3.33, "polarisation_of_plasmon_and_onset": "across c", "lowest_plasmon_eV": 13.4, "interband_onset_eV": null, "reflectance_percent": {"450 nm": 44, "550 nm": 43, "633 nm": 46, "650 nm": 46}, "permittivity_at_633_nm": {"ε1": 0.71, "ε2": 13}, "interband_ε2": {"0.5 eV": 39, "0.75 eV": 28, "1 eV": 19, "1.25 eV": 15, "1.5 eV": 12, "2 eV": 13, "3 eV": 11, "5 eV": 8.0}, "colour_CIELAB": {"L*": 72, "a*": 3, "b*": -1, "C*": 3}, "sunlight_absorbed_by_an_opaque_piece_percent": 47, "daylight_through_a_10_nm_film_percent": 35, "width_of_hyperbolic_range_eV": 0.0, "absorption_of_a_small_sphere_in_water_um2_per_um3": {"400 to 700 nm": 19, "700 to 1350 nm": 9.1}, "mean_interband_ε2_from_800_to_2500_nm": 21}, "structure": {"cell": {"a": 3.341, "c": 13.42}, "sites": [["Sc", "2g", 0, 0, 0.1268], ["Sc", "2g", 0, 0, 0.3759], ["Mn", "1c", 0.5, 0.5, 0], ["Zn", "1d", 0.5, 0.5, 0.5], ["Zn", "2h", 0.5, 0.5, 0.2511]], "relaxed_in": "r²SCAN", "starting_structure": "a calculated one from the Alexandria database"}, "ground_state": {"method": "r²SCAN", "program": "dft", "energy_above_hull_meV_per_atom": 22, "magnetic_order": "ferromagnetic", "kind_of_order_is_decided_in_this_method": false}, "notes_on_the_results": {"notes": ["The free electrons' plasma energy is 3.95 eV (4.2 across c and 3.3 along c). The plasmon is given for light polarised across c, where the crystal conducts best. That polarisation's ε₁ first rises through zero at 1.49 eV, but with an ε₂ of 12 that is too damped to count as a plasmon. The lowest zero that is sharp, or has little loss, is the plasmon at 13.40 eV.", "Up to 8 eV, the mean ε₂ of the transitions between bands has a local peak of 9.7 at 6.0 eV. For light polarised across c, the ε₂ of the transitions between bands is already over 1 at 0.3 eV, the lowest energy that is looked at, so no onset is given. A clear window, in which it stays under 1 just above the plasmon, is looked for only where the plasmon lies under 5 eV.", "The absorption of a small sphere of it in water has no strong, clear peak between 0.5 and 5 eV, but rises to 58 μm² per μm³ by 5 eV. The sphere's plasmon needs ε₁ near −3.5 and a small ε₂.", "From 4.24 eV to 4.98 eV, ε₁ is negative for one polarisation and positive for another, and that is the widest of several such stretches. But to count as hyperbolic it has to be larger in size than ε₂ in both, and no such range is 0.05 eV wide. Within that stretch it comes nearest at 4.48 eV, where ε is 0.38 + 7.9i across c and −1.2 + 7.9i along c.", "The remaining notes are on the crystal's structure and ground state.", "The magnetic order is undecided, since the lowest states are too close to rank with confidence."]}, "run_times": {"this_property": ["r²SCAN single point with independent-particle optics (8 atoms, 576 k-points, 288-point k-mesh for the optics, 121 bands, k·p interpolation between the k-points, spin-polarised): 2.6 min on 4 vCPUs (AMD EPYC)."]}}